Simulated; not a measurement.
{"series": "on AlN(10-10), with one NH₂ on each top Al and one H on each top N: first a precursor of Al binds at N–H and loses Me as CH₄; and in this step NH₃ replaces the grafted group's Me with NH₂, releasing CH₄", "what_changes": "the rest of the precursor", "about": "These values are gathered from the members' own records, and the series may have further members that aren't given here. A pair of members is compared in the methods that have both. The methods disagree on it if two put it in opposite orders, each by more than any stated margin, and it's otherwise too close to tell if one is within that margin. Signs are counted likewise. A percentage is null where the mean size is within the margin. Agreement between methods doesn't show that they're right.", "quantities": [{"quantity": "the barrier from the lowest earlier minimum on the surface to the saddle, in eV"}, {"quantity": "the largest rise on the whole way from the reactants to the products, any desorption included, in eV"}, {"quantity": "the saddle's energy from the gas, in eV"}, {"quantity": "the adsorption energy, in eV", "methods_and_checks": ["Plane-wave PAW DFT on slabs in the DFT code, with no zero-point terms. A learned potential proposed the structures, r²SCAN+rVV10 converged them, and any other method is a single point on those. This sort of step missed our check against measurements. Against 4 measured apparent activation energies, of silanes with silica's OH and of water with Al–CH₃, with zero-point terms added, r²SCAN+rVV10 was off by 0.27 eV on average (31% of their mean size), and too low in 2. On the same structures the error was 0.26 eV (30%) in HSE06-D3(BJ), 0.28 eV (33%) in rev-vdW-DF2, 0.48 eV (56%) in RPBE. Of 5 differences over 0.3 eV between those cases, r²SCAN+rVV10 had the right sign in 3, and was off by 0.45 eV (55%) on average. One reference was measured in supercritical CO₂, and one is our slope through two measured rates. No barrier of a metal precursor, or on a nitride, was checked. As a rough test of energies, one molecule's ligand exchanges in r²SCAN+rVV10 released this share of a whole cycle's measured heat, which includes the film's condensation: 72% for Al₂O₃. RPBE has no dispersion term, so can put a state that dispersion binds, as it does a large adsorbed molecule, far too high. The methods' agreement is therefore also counted without it."], "members": [{"member": "AlMe₂(OiPr) monomer", "note": "Its own record lists a doubt.", "r²SCAN+rVV10": -0.42, "HSE06-D3(BJ)": -0.42, "rev-vdW-DF2": -0.38, "RPBE": -0.02, "ωB97M-V": -0.4}, {"member": "AlMe₂Cl monomer", "r²SCAN+rVV10": -0.45, "HSE06-D3(BJ)": -0.45, "rev-vdW-DF2": -0.37, "RPBE": 0.06, "ωB97M-V": -0.43}, {"member": "AlMe₃ monomer", "note": "Its own record lists a doubt.", "r²SCAN+rVV10": -0.39, "HSE06-D3(BJ)": -0.38, "rev-vdW-DF2": -0.34, "RPBE": 0.02, "ωB97M-V": -0.38}], "agreement": {"margin": 0.03, "all methods but RPBE": {"on_each_member's_sign": {"agree": 3, "disagree": 0}, "on_each_pair's_order": {"agree": 0, "disagree": 0, "too_close_to_tell": 3}}, "all methods": {"on_each_member's_sign": {"agree": 0, "disagree": 1, "too_close_to_tell": 2}, "on_each_pair's_order": {"agree": 0, "disagree": 1, "too_close_to_tell": 2}}, "HSE06-D3(BJ) against r²SCAN+rVV10": {"on_each_member's_sign": {"agree": 3, "disagree": 0}, "on_each_pair's_order": {"agree": 1, "disagree": 0, "too_close_to_tell": 2}, "mean_difference": 0.00333, "mean_absolute_difference_as_percent_of_the_mean_size": 0.8, "mean_absolute_difference_in_changes_between_members_as_percent_of_their_mean_size": 16.7}, "rev-vdW-DF2 against r²SCAN+rVV10": {"on_each_member's_sign": {"agree": 3, "disagree": 0}, "on_each_pair's_order": {"agree": 0, "disagree": 0, "too_close_to_tell": 3}, "mean_difference": 0.0567, "mean_absolute_difference_as_percent_of_the_mean_size": 13.5, "mean_absolute_difference_in_changes_between_members_as_percent_of_their_mean_size": 66.7}, "ωB97M-V against r²SCAN+rVV10": {"on_each_member's_sign": {"agree": 3, "disagree": 0}, "on_each_pair's_order": {"agree": 1, "disagree": 0, "too_close_to_tell": 2}, "mean_difference": 0.0167, "mean_absolute_difference_as_percent_of_the_mean_size": 4.0, "mean_absolute_difference_in_changes_between_members_as_percent_of_their_mean_size": 16.7}, "RPBE against r²SCAN+rVV10": {"on_each_member's_sign": {"agree": 0, "disagree": 1, "too_close_to_tell": 2}, "on_each_pair's_order": {"agree": 0, "disagree": 1, "too_close_to_tell": 2}, "mean_difference": 0.44, "mean_absolute_difference_as_percent_of_the_mean_size": 104.8, "mean_absolute_difference_in_changes_between_members_as_percent_of_their_mean_size": 183.3}}}, {"quantity": "the reaction energy, in eV", "methods_and_checks": ["Plane-wave PAW DFT on slabs in the DFT code, with no zero-point terms. A learned potential proposed the structures, r²SCAN+rVV10 converged them, and any other method is a single point on those. This sort of step missed our check against measurements. Against 4 measured apparent activation energies, of silanes with silica's OH and of water with Al–CH₃, with zero-point terms added, r²SCAN+rVV10 was off by 0.27 eV on average (31% of their mean size), and too low in 2. On the same structures the error was 0.26 eV (30%) in HSE06-D3(BJ), 0.28 eV (33%) in rev-vdW-DF2, 0.48 eV (56%) in RPBE. Of 5 differences over 0.3 eV between those cases, r²SCAN+rVV10 had the right sign in 3, and was off by 0.45 eV (55%) on average. One reference was measured in supercritical CO₂, and one is our slope through two measured rates. No barrier of a metal precursor, or on a nitride, was checked. As a rough test of energies, one molecule's ligand exchanges in r²SCAN+rVV10 released this share of a whole cycle's measured heat, which includes the film's condensation: 72% for Al₂O₃. RPBE has no dispersion term, so can put a state that dispersion binds, as it does a large adsorbed molecule, far too high. The methods' agreement is therefore also counted without it."], "members": [{"member": "AlMe₂(OiPr) monomer", "note": "Its own record lists a doubt.", "r²SCAN+rVV10": -1.11, "HSE06-D3(BJ)": -1.05, "rev-vdW-DF2": -1.07, "RPBE": -1.05, "ωB97M-V": -1.06}, {"member": "AlMe₂Cl monomer", "r²SCAN+rVV10": -1.14, "HSE06-D3(BJ)": -1.08, "rev-vdW-DF2": -1.1, "RPBE": -1.05, "ωB97M-V": -1.09}, {"member": "AlMe₃ monomer", "note": "Its own record lists a doubt.", "r²SCAN+rVV10": -1.16, "HSE06-D3(BJ)": -1.1, "rev-vdW-DF2": -1.11, "RPBE": -1.06, "ωB97M-V": -1.1}], "agreement": {"margin": 0.03, "all methods but RPBE": {"on_each_member's_sign": {"agree": 3, "disagree": 0}, "on_each_pair's_order": {"agree": 1, "disagree": 0, "too_close_to_tell": 2}}, "all methods": {"on_each_member's_sign": {"agree": 3, "disagree": 0}, "on_each_pair's_order": {"agree": 0, "disagree": 0, "too_close_to_tell": 3}}, "HSE06-D3(BJ) against r²SCAN+rVV10": {"on_each_member's_sign": {"agree": 3, "disagree": 0}, "on_each_pair's_order": {"agree": 1, "disagree": 0, "too_close_to_tell": 2}, "mean_difference": 0.06, "mean_absolute_difference_as_percent_of_the_mean_size": 5.3, "mean_absolute_difference_in_changes_between_members_as_percent_of_their_mean_size": 0.0}, "rev-vdW-DF2 against r²SCAN+rVV10": {"on_each_member's_sign": {"agree": 3, "disagree": 0}, "on_each_pair's_order": {"agree": 1, "disagree": 0, "too_close_to_tell": 2}, "mean_difference": 0.0433, "mean_absolute_difference_as_percent_of_the_mean_size": 3.8, "mean_absolute_difference_in_changes_between_members_as_percent_of_their_mean_size": 20.0}, "ωB97M-V against r²SCAN+rVV10": {"on_each_member's_sign": {"agree": 3, "disagree": 0}, "on_each_pair's_order": {"agree": 1, "disagree": 0, "too_close_to_tell": 2}, "mean_difference": 0.0533, "mean_absolute_difference_as_percent_of_the_mean_size": 4.7, "mean_absolute_difference_in_changes_between_members_as_percent_of_their_mean_size": 20.0}, "RPBE against r²SCAN+rVV10": {"on_each_member's_sign": {"agree": 3, "disagree": 0}, "on_each_pair's_order": {"agree": 0, "disagree": 0, "too_close_to_tell": 3}, "mean_difference": 0.0833, "mean_absolute_difference_as_percent_of_the_mean_size": 7.3, "mean_absolute_difference_in_changes_between_members_as_percent_of_their_mean_size": 80.0}}}]}